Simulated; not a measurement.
{"formula": "InTaF6", "space_group": "R-3m", "property": "electric field gradients and quadrupole couplings", "method": {"name": "r²SCAN", "program": "dft", "known_error": "In our tests on 74 crystals, 83 quadrupole couplings of various elements lay typically 10% from the measured ones, and within 25% four times in five, though small ones can be far off."}, "notes": ["The gradients are for atoms at rest. Vzz is the tensor's principal value of largest size. A coupling is the size of eQVzz/h, for the isotope's tabulated quadrupole moment Q (Stone, IAEA, INDC(NDS)-0833, 2021).", "Spin–orbit coupling is left out, which can move the gradients at and beside In and Ta. In our tests it moved some heavy elements' by next to nothing, and Bi's in Bi₂Se₃ by over half.", "The remaining notes are on the crystal's structure and ground state.", "The gap of a halide in r²SCAN is typically 25 to 35% too narrow, by our tests.", "With spin–orbit coupling a gap in r²SCAN is usually too narrow, so it needn't be nearer the real one than the gap without."], "values": {"sites": {"In": {"Vzz_1e21_V_per_m2": 2.15, "asymmetry": 0.0, "Vzz_axis": "along c", "isotope": "115In", "quadrupole_coupling_size_MHz": 40.0, "highest_NQR_line_MHz": 6.67}, "Ta": {"Vzz_1e21_V_per_m2": -4.45, "asymmetry": 0.0, "isotope": "181Ta", "quadrupole_coupling_size_MHz": 341, "highest_NQR_line_MHz": 73.1}, "F": {"Vzz_1e21_V_per_m2": 4.04, "asymmetry": 0.39}}}, "structure": {"cell": {"a": 7.703, "c": 7.903}, "sites": [["In", "3a", 0, 0, 0], ["Ta", "3b", 0, 0, 0.5], ["F", "18h", 0.1157, 0.8843, 0.6419]], "relaxed_in": "r²SCAN", "starting_structure": "a calculated one from the Alexandria database"}, "ground_state": {"method": "r²SCAN", "program": "dft", "energy_above_hull_meV_per_atom": 6, "magnetic_order": "none"}, "notes_on_the_results": {"notes": ["By Löwdin's projections, In's p orbital along the axis of Vzz holds 0.12 electrons, and the two across it 0.15 each on average. These counts move charge from anions to cations, so they compare only between sites with like neighbours, and to about 0.03 electron. In our tests an imbalance of under 0.2 electron followed the gradient poorly.", "The remaining notes are on the crystal's structure and ground state.", "The crystal lies 6 meV per atom above another structure of this formula, one built by analogy with a form of InTaCl₆, in space group P1."]}, "run_times": {"this_property": ["r²SCAN single point with electric field gradients (8 atoms, 7×7×7 k-mesh): 8 s on 4 vCPUs (AMD EPYC).", "r²SCAN single point (8 atoms, 7×7×7 k-mesh): 9 s on 4 vCPUs (AMD EPYC).", "Together these used 68 vCPU-seconds."]}}